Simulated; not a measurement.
{"formula": "K2OsCl4F2", "space_group": "I4/mmm", "property": "magnetic ordering temperature, exchange couplings and magnons", "method": {"name": "r²SCAN+rVV10 fit to collinear orders' energies, with a classical Monte Carlo", "program": "The DFT code and UppASD 6.0.2", "known_error": "On insulators in our tests, it came within a quarter of the measured ordering temperature for 8 of 17, and was mostly too high."}, "notes": ["The couplings are from the energies of collinear orders, with the relaxed crystal held. 12 runs were made, in cells of up to 36 atoms. The k-meshes have 27 to 63 points.", "The magnons are from linear spin-wave theory without anisotropy.", "The Curie–Weiss temperature is much rougher than an ordering temperature, and can have the wrong sign where couplings compete.", "A coupling's neighbours are the number of such pairs that an atom of its first site has, on average.", "With the same couplings, quantum spins S would have mean-field and Curie–Weiss temperatures (S + 1)/S times as large as these classical ones.", "The values leave out spin–orbit coupling.", "The remaining notes are on the crystal's structure and ground state.", "Without a U, the gap in r²SCAN+rVV10 of a compound with moments on an open d shell can be several times too narrow.", "With spin–orbit coupling a gap in r²SCAN+rVV10 is usually too narrow, so it needn't be nearer the real one than the gap without.", "The magnetic orders were compared without spin–orbit coupling, which is strong on Os, and can change which is lowest.", "r²SCAN+rVV10 can choose the wrong magnetic order, or give one to a crystal that really has none."], "caution": "The crystal's structure or ground state is in some doubt; see the notes after the results.", "structure": {"cell": {"a": 6.906, "c": 8.479}, "sites": [["K", "4d", 0, 0.5, 0.25], ["Os", "2a", 0, 0, 0], ["Cl", "8h", 0.241, 0.241, 0], ["F", "4e", 0, 0, 0.2244]], "relaxed_in": "r²SCAN+rVV10", "starting_structure": "a calculated one, made by putting other elements into a structure from the Materials Project or the Crystallography Open Database and relaxing it with the learned potential PET-OMat"}, "values": {"neel_temperature_K": 16, "mean_field_temperature_K": 21, "curie_weiss_temperature_K": -25, "model_keeps_the_order": true, "magnon_bandwidth_meV": 5.8, "fastest_magnon_speed_km_per_s": 3.8, "slowest_magnon_speed_km_per_s": 2.9, "mean_spins_with_what_they_induce_μB": {"Os": 2.0}, "chief_couplings": [{"pair": "Os–Os", "distance_Å": 6.47, "neighbours": 8, "spins": "opposed", "J_meV": -0.74}, {"pair": "Os–Os", "distance_Å": 6.91, "neighbours": 4, "spins": "parallel", "J_meV": -0.09}, {"pair": "Os–Os", "distance_Å": 8.48, "neighbours": 2, "spins": "parallel", "J_meV": -0.02}]}, "ground_state": {"method": "r²SCAN+rVV10", "program": "dft", "energy_above_hull_meV_per_atom": 1, "magnetic_order": "antiferromagnetic"}, "notes_on_the_results": {"notes": ["They are fitted to E = −Σ J e·e over pairs of unit vectors, so a positive J favours parallel spins. There are 3 couplings, out to 8.5 Å, which take in those of longer bonds. The fit misses the energies by 0.00 meV per spin, where those energies span 5.9 meV per spin.", "All of one atom's couplings add up to: Os +5.53 meV. In such a sum each counts as positive where it favours this order. In the model, parallel spins lie 5.9 meV per spin above this order, with the structure held.", "In the model this order is stable against every small turn, so no spiral, canting or other order lies lower.", "The remaining notes are on the crystal's structure and ground state.", "By the formula's charges, its Os has four 5d electrons, and in an octahedron spin–orbit coupling usually leaves such an ion with no moment (J = 0). So the real crystal may well have no moments on Os, and no order of them. In our tests K₂OsBr₆ and Ba₂YIrO₆ kept their moments even with the coupling, though both are really non-magnetic (Warzanowski et al., doi:10.1103/PhysRevB.108.125120, 2023; and Hammerath et al., arXiv:1707.06027, 2017)."]}, "run_times": {"this_property": ["r²SCAN+rVV10 single point, 2 runs (18 atoms, 54 k-points, spin-polarised): 20 to 39 s each on 4 vCPUs (Intel Xeon).", "r²SCAN+rVV10 single point, 10 runs (spin-polarised): from 7 s (18 atoms, 63 k-points) to 45 s (36 atoms, 32 k-points) on 16 vCPUs, summing to 2.9 min.", "UppASD, classical Heisenberg Monte Carlo temperature scan with the model's ground state and spin waves (2 spins and 14 couplings per cell, supercells of some thousands of spins): 16 s on 16 vCPUs (Intel Xeon).", "Together these used 55 vCPU-minutes."]}}